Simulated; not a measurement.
{"film": "hydrogenated amorphous silicon carbide (SiC:H) with 42% H", "gas": "HBr", "bond": "Si–H", "reaction": "Si–H + HBr → Si–Br + H₂", "method": "Plane-wave PAW DFT in VASP 6.6.1, at Γ, in fixed periodic cells with one molecule and no spin. The learned potential PET-MAD, with D3(BJ), proposed paths from each bond's roomiest sides, chose the bonds that DFT repeats, and chose the optimiser's steps. r²SCAN+rVV10 converged every minimum and saddle on its own forces at 400 eV, and relaxed down both sides of each saddle. Vibrations, and the energies that an outcome or a doubt quotes, are also at those settings. The other energies are single points at those structures, at 600 eV and with harder PAW datasets for most non-metals, in r²SCAN+rVV10, r²SCAN, rev-vdW-DF2 and PBE0-D3(BJ), of which the last three may prefer other structures. The top and the products were also tried as a triplet and with opposed spins, in r²SCAN+rVV10.", "cells": "The film is modelled by 5 periodic cells, with no surface, which were chosen from 12 for a low energy and a wide gap. Each was built from chosen groups, with no dangling bond, by Wooten, Winer and Weaire's bond switching on our own rough springs, at a chosen 1.95 g/cm³, so its chemistry is assumed, and a deposited film has more defects. The learned potential PET-MAD-S 1.6 then relaxed each, with or without a brief anneal, and kept whichever of 70 or more local disturbances lowered it, and r²SCAN+rVV10 relaxed it to zero stress. This record uses 3 of them, with their atoms relaxed again in VASP.", "atoms_in_a_cell": {"Si": 40, "C": 44, "H": 60}, "check_against_measurements": "These reactions missed our check against the literature, which is thin, and covers only H₂O and H₂ at Si–O, Ge–O, Si–Si and Si–N. With zero-point energies, r²SCAN+rVV10's lowest energies of reaction were 0.5 to 1.6 eV under four measured enthalpies, in silica, a sodium silicate and amorphous silicon, with one sign right. That mean error of 1.1 eV, or 530% of their size, misses both our first mark of 35% and the looser 0.3 eV that replaced it. Looking afterwards, we found each measured value between our lowest and typical ones, so these quickly made cells' most strained bonds are probably weaker than those that such measurements see. Only two of three measured orders were right, as H₂ came out harder to free from silicon than from its nitride. Two barriers met their mark of 25% on average, which says little: H₂'s release from silicon was 36% too high, and SiO₂'s typical barrier for H₂O matched a value that a model only extrapolates from the growth of cracks.", "known_errors": "In 14 such reactions of small molecules, all four functionals put the top too low against CCSD(T), by 0.16 to 0.23 eV on average (12 to 18%). So their agreement doesn't bound the error, and a rate may be 10³ to 10⁴ times too high at 25 °C, though tunnelling would raise the true one. Their energies of reaction were 0.03 to 0.05 eV off (4 to 8%). At 26 bonds in films, none of them a sulphide or selenide, our second DFT code agreed in r²SCAN+rVV10 to about 0.01 eV (1 to 2%). So did a 2×2×2 mesh, but for In₂O₃ and silicon's Si–Si, where it was 0.05 to 0.08 eV higher (3 to 13%). The search can miss the molecule's lowest pose near a bond, which leaves a barrier too low. The rest is by the learned potential. In a cell twice as wide, tops moved by 0.05 eV on average (3%) and products by 0.08 eV (13%), mostly down. The choice of random bonds leaves a typical value unsure by about 0.2 eV (11% of a top, and 27% of an energy of reaction), and a lowest value depends on these cells' few most strained bonds. In eight cases of silicon's compounds with no metal, a search with twice the effort moved no lowest or median top or energy of reaction by over 0.07 eV (7% of their mean size).", "definitions": "The molecule H–Y splits across one of the film's bonds M–X, to give M–Y and X–H. Here M is Si, X is H, and Y is the molecule's Br. Energies over the free gas include the strain of making room in a cell of fixed volume, which a surface would spare, and which can outweigh the bonds' own energies in a dense film or for a large molecule. The molecule reacts alone, inside the film. A second molecule, a surface, a charge or a radical can lower the barrier greatly. Other reactions, as where H goes to an atom that isn't bonded to M, weren't searched, and may be easier or end lower. These products too may lie lower once they have moved further apart. The top is the path's highest saddle, and the barrier counts from the lowest minimum found before it, which is usually the intact molecule near the bond or bound to M. Its way through the film to that minimum isn't included, and may be the slower step. The potential also proposed other forms of the molecule and of the products near the path's two ends, and the ways between those and the path weren't followed. The energy of reaction is that of the products' lowest form found, with the molecule that leaves taken to the gas. Where the film relaxed lower once the gas was taken away, energies count from that. Rates are for one bond, by harmonic transition-state theory, with no tunnelling or back reaction. Only the molecule, M, X and X's own H vibrate, none more softly than 60 cm⁻¹. A prefactor goes with the barrier as given, and so holds the zero-point term. The rate at 1 bar is the rate once there times the chance that a molecule is there, in equilibrium with an ideal gas, and free energies have each gas at 1 bar. The film needn't last at these temperatures.", "search": "The cells have 54 such bonds. The potential searched 24 at random, and 24 more whose tops or products were their cell's lowest in a quicker look at the rest. At the random ones it found a saddle at 19, products that didn't last at 2, other bonds reacting too or instead at 1, the molecule splitting at another bond first at 1 and no path at 1. Those counts aren't DFT's. At each bond with a barrier the potential then tried eight more poses of the intact molecule, and any in which the film had moved far or settled was passed over. DFT relaxed the lowest if it looked likely to add at least 0.08 eV and a tenth to the barrier, beyond any lasting change of the film at the path's start. ", "summary_eV": {"the lowest top over the free gas": {"r²SCAN+rVV10": 0.43, "r²SCAN": 0.78, "rev-vdW-DF2": 0.39, "PBE0-D3(BJ)": 0.4, "note": "Of the 6 bonds studied, the molecule gives its H to M first at 1."}, "the barrier at the bond with the lowest top": {"r²SCAN+rVV10": 0.72, "r²SCAN": 0.74, "rev-vdW-DF2": 0.66, "PBE0-D3(BJ)": 0.76, "note": "Of the 6 bonds studied, the molecule gives its H to M first at 1."}, "the lowest energy of reaction": {"r²SCAN+rVV10": -1.07, "r²SCAN": -0.81, "rev-vdW-DF2": -1.07, "PBE0-D3(BJ)": -1.11}, "a typical top over the free gas": {"r²SCAN+rVV10": 1.62, "r²SCAN": 1.99, "rev-vdW-DF2": 1.54, "PBE0-D3(BJ)": 1.46, "note": "It's over 2 bonds. Of the 3 typical bonds studied, the molecule gives its H to M first at 1."}, "a typical barrier": {"r²SCAN+rVV10": 1.3, "r²SCAN": 1.31, "rev-vdW-DF2": 1.17, "PBE0-D3(BJ)": 1.27, "note": "It's over 2 bonds. Of the 3 typical bonds studied, the molecule gives its H to M first at 1."}, "a typical energy of reaction": {"r²SCAN+rVV10": -0.14, "r²SCAN": 0.12, "rev-vdW-DF2": -0.17, "PBE0-D3(BJ)": -0.25, "note": "It's over 3 bonds."}}, "methods_agree_on": {"the sign of the lowest energy of reaction": true, "the sign of a typical energy of reaction": false, "the order of the bonds' tops": true, "the order of their energies of reaction": true}, "bonds": [{"cell": 1, "atoms_M_and_X": [6, 102], "chosen_for": "being typical", "outcome": "By DFT, the molecule gives its H to M first, so only these products are given, as DFT relaxed them from the potential's.", "over_the_free_gas_and_the_bare_film_eV": {"products": {"r²SCAN+rVV10": 0.02, "r²SCAN": 0.29, "rev-vdW-DF2": -0.01, "PBE0-D3(BJ)": -0.09}}, "r²SCAN+rVV10": {"zero-point_energies_to_add_eV": {"products": -0.09}, "bare_film": {"M's_neighbours_Å": "H 1.48, C 1.95, Si 2.33, Si 2.40", "X's_neighbours_Å": "Si 1.48", "distances_Å": {"M–X": 1.48}, "Bader_charges": {"M": 1.09, "X": -0.66}, "gap_at_Γ_eV": {"r²SCAN+rVV10": 3.16, "PBE0-D3(BJ)": 4.57}}, "products": {"distances_Å": {"M–Y": 2.28}, "Bader_charges": {"M": 0.85, "Y": -0.67}, "Y's_neighbours_Å": "Si 2.28", "gap_at_Γ_eV": {"r²SCAN+rVV10": 2.88, "PBE0-D3(BJ)": 4.3}}, "atoms_about_M_in_the_products_Å": "Si(M) 0.00 0.00 0.00; C -0.73 -1.44 -1.08; Br(Y) 1.09 -0.43 1.95; Si 1.73 0.82 -1.30; Si -1.66 1.74 0.15; H -0.33 1.65 2.26; H 1.52 -2.34 0.41; H -1.11 -1.42 2.30; Si -2.46 -0.70 -1.41; C -2.20 1.20 -1.54; H 2.12 1.34 3.45; H 3.50 -1.71 2.29; H 1.20 -2.43 4.16", "rates": {"25 °C": {"free_energy_of_reaction_eV": 0.09}, "400 °C": {"free_energy_of_reaction_eV": 0.2}, "900 °C": {"free_energy_of_reaction_eV": 0.32}}}}, {"cell": 1, "atoms_M_and_X": [16, 101], "chosen_for": "low products", "outcome": "The path has one saddle. The barrier counts from another minimum of the molecule's, which lies 0.28 eV under the path's start.", "over_the_free_gas_and_the_bare_film_eV": {"before the top": {"r²SCAN+rVV10": 0.25, "r²SCAN": 0.59, "rev-vdW-DF2": 0.3, "PBE0-D3(BJ)": 0.12}, "top": {"r²SCAN+rVV10": 0.7, "r²SCAN": 1.05, "rev-vdW-DF2": 0.7, "PBE0-D3(BJ)": 0.59}, "products": {"r²SCAN+rVV10": -1.07, "r²SCAN": -0.81, "rev-vdW-DF2": -1.07, "PBE0-D3(BJ)": -1.11}}, "barrier_eV": {"r²SCAN+rVV10": 0.45, "r²SCAN": 0.46, "rev-vdW-DF2": 0.4, "PBE0-D3(BJ)": 0.47}, "r²SCAN+rVV10": {"zero-point_energies_to_add_eV": {"before the top": 0.04, "top": 0.01, "products": -0.09}, "top's_imaginary_wavenumber_with_the_rest_of_the_film_held_per_cm": 424, "bare_film": {"M's_neighbours_Å": "H 1.49, C 1.83, C 1.87, C 1.91", "X's_neighbours_Å": "Si 1.49", "distances_Å": {"M–X": 1.49}, "Bader_charges": {"M": 2.74, "X": -0.67}, "gap_at_Γ_eV": {"r²SCAN+rVV10": 3.16, "PBE0-D3(BJ)": 4.57}}, "before the top": {"distances_Å": {"M–X": 1.53, "M–Y": 3.83, "Y–H": 1.49, "X–H": 1.25}, "Bader_charges": {"M": 2.75, "X": -0.62, "Y": -0.29, "H": 0.23}, "Y's_neighbours_Å": "H 1.49", "gap_at_Γ_eV": {"r²SCAN+rVV10": 3.13, "PBE0-D3(BJ)": 4.54}}, "top": {"distances_Å": {"M–X": 1.73, "M–Y": 3.06, "Y–H": 1.84, "X–H": 0.88}, "Bader_charges": {"M": 2.73, "X": -0.36, "Y": -0.58, "H": 0.19}, "gap_at_Γ_eV": {"r²SCAN+rVV10": 2.98, "PBE0-D3(BJ)": 4.37}}, "products": {"distances_Å": {"M–Y": 2.28}, "Bader_charges": {"M": 2.72, "Y": -0.71}, "Y's_neighbours_Å": "Si 2.28", "gap_at_Γ_eV": {"r²SCAN+rVV10": 3.14, "PBE0-D3(BJ)": 4.55}}, "atoms_about_M_at_the_top_Å": "Si(M) 0.00 0.00 0.00; H(X) -1.71 -0.26 -0.09; C 0.58 -1.45 -0.90; C -0.33 1.52 -0.94; C 1.23 0.41 1.37; H(H) -1.66 -0.70 0.67; H 0.56 -2.31 -0.22; H 0.71 0.11 2.28; H -1.12 1.41 1.63; Si -1.03 2.43 0.55; Si 1.47 2.02 -1.37; Si 2.38 -1.06 -1.43; H -2.04 0.28 -2.18; Br(Y) -1.33 -1.61 2.23; C -2.00 -0.64 -2.78; H -1.04 -3.39 -0.07; H -2.93 -1.16 -2.59; H -3.86 -1.72 1.60; H -4.46 -0.55 -0.87; H 0.55 -3.37 3.17; H -1.34 -4.51 1.84; H -1.45 -0.85 4.80; H -2.05 -3.22 3.98", "rates": {"25 °C": {"log10_prefactor_per_s": 13.1, "log10_rate_once_there_per_s": 5.5, "log10_rate_at_1_bar_per_s": -6.8, "its_range_over_the_methods": [-12.8, -5.0], "free_energy_of_reaction_eV": -1.02}, "400 °C": {"log10_prefactor_per_s": 13.1, "log10_rate_once_there_per_s": 9.8, "log10_rate_at_1_bar_per_s": 0.0, "its_range_over_the_methods": [-2.6, 0.8], "free_energy_of_reaction_eV": -0.94}, "900 °C": {"log10_prefactor_per_s": 13.1, "log10_rate_once_there_per_s": 11.2, "log10_rate_at_1_bar_per_s": 2.5, "its_range_over_the_methods": [1.0, 3.0], "free_energy_of_reaction_eV": -0.86}}}}, {"cell": 1, "atoms_M_and_X": [22, 95], "chosen_for": "being typical", "outcome": "The path has one saddle. The barrier counts from another minimum of the molecule's, which lies 0.44 eV under the path's start.", "over_the_free_gas_and_the_bare_film_eV": {"before the top": {"r²SCAN+rVV10": 0.25, "r²SCAN": 0.59, "rev-vdW-DF2": 0.3, "PBE0-D3(BJ)": 0.12}, "top": {"r²SCAN+rVV10": 1.72, "r²SCAN": 2.08, "rev-vdW-DF2": 1.66, "PBE0-D3(BJ)": 1.56}, "products": {"r²SCAN+rVV10": -0.37, "r²SCAN": -0.11, "rev-vdW-DF2": -0.39, "PBE0-D3(BJ)": -0.45}}, "barrier_eV": {"r²SCAN+rVV10": 1.47, "r²SCAN": 1.49, "rev-vdW-DF2": 1.36, "PBE0-D3(BJ)": 1.44}, "r²SCAN+rVV10": {"zero-point_energies_to_add_eV": {"before the top": 0.04, "top": 0.05, "products": -0.1}, "top's_imaginary_wavenumber_with_the_rest_of_the_film_held_per_cm": 251, "bare_film": {"M's_neighbours_Å": "H 1.48, C 1.85, C 1.87, C 1.89", "X's_neighbours_Å": "Si 1.48", "distances_Å": {"M–X": 1.48}, "Bader_charges": {"M": 2.75, "X": -0.66}, "gap_at_Γ_eV": {"r²SCAN+rVV10": 3.16, "PBE0-D3(BJ)": 4.57}}, "before the top": {"distances_Å": {"M–X": 1.48, "M–Y": 5.61, "Y–H": 1.49, "X–H": 4.01}, "Bader_charges": {"M": 2.75, "X": -0.66, "Y": -0.29, "H": 0.23}, "Y's_neighbours_Å": "H 1.49", "gap_at_Γ_eV": {"r²SCAN+rVV10": 3.13, "PBE0-D3(BJ)": 4.54}}, "top": {"distances_Å": {"M–X": 1.76, "M–Y": 3.08, "Y–H": 1.98, "X–H": 0.81}, "Bader_charges": {"M": 2.68, "X": -0.25, "Y": -0.57, "H": 0.1}, "gap_at_Γ_eV": {"r²SCAN+rVV10": 2.31, "PBE0-D3(BJ)": 3.7}}, "products": {"distances_Å": {"M–Y": 2.3}, "Bader_charges": {"M": 2.7, "Y": -0.67}, "Y's_neighbours_Å": "Si 2.30", "gap_at_Γ_eV": {"r²SCAN+rVV10": 3.14, "PBE0-D3(BJ)": 4.54}}, "atoms_about_M_at_the_top_Å": "Si(M) 0.00 0.00 0.00; H(X) 0.81 0.35 -1.52; C -0.28 -1.71 -0.55; H(H) 0.14 0.78 -1.66; C 1.66 0.45 0.70; C -1.34 -0.03 1.31; H 2.42 0.33 -0.08; H 1.69 1.50 1.01; H 0.28 2.47 -0.16; Si -1.39 -1.91 0.99; Br(Y) -1.53 1.80 -1.98; H -2.54 -0.33 -2.37; H -3.31 1.19 -0.31; H 2.41 1.21 -2.29; H 0.92 1.20 -3.23; C 1.91 1.66 -3.16; H 0.35 -0.40 -4.23; H -0.28 4.34 -2.02; H -2.10 0.92 -4.44; H -0.44 1.94 -4.59; H -2.44 3.76 -3.68", "rates": {"25 °C": {"log10_prefactor_per_s": 12.2, "log10_rate_once_there_per_s": -12.6, "log10_rate_at_1_bar_per_s": -25.0, "its_range_over_the_methods": [-31.1, -22.3], "free_energy_of_reaction_eV": -0.31}, "400 °C": {"log10_prefactor_per_s": 12.5, "log10_rate_once_there_per_s": 1.5, "log10_rate_at_1_bar_per_s": -8.3, "its_range_over_the_methods": [-11.0, -7.1], "free_energy_of_reaction_eV": -0.2}, "900 °C": {"log10_prefactor_per_s": 12.6, "log10_rate_once_there_per_s": 6.3, "log10_rate_at_1_bar_per_s": -2.4, "its_range_over_the_methods": [-4.0, -1.7], "free_energy_of_reaction_eV": -0.09}}}}, {"cell": 3, "atoms_M_and_X": [6, 97], "chosen_for": "being typical", "outcome": "The path has one saddle.", "over_the_free_gas_and_the_bare_film_eV": {"before the top": {"r²SCAN+rVV10": 0.4, "r²SCAN": 0.75, "rev-vdW-DF2": 0.43, "PBE0-D3(BJ)": 0.27}, "top": {"r²SCAN+rVV10": 1.52, "r²SCAN": 1.89, "rev-vdW-DF2": 1.42, "PBE0-D3(BJ)": 1.36}, "products": {"r²SCAN+rVV10": -0.08, "r²SCAN": 0.18, "rev-vdW-DF2": -0.12, "PBE0-D3(BJ)": -0.21}}, "barrier_eV": {"r²SCAN+rVV10": 1.13, "r²SCAN": 1.14, "rev-vdW-DF2": 0.99, "PBE0-D3(BJ)": 1.1}, "r²SCAN+rVV10": {"zero-point_energies_to_add_eV": {"before the top": 0.04, "top": 0.01, "products": -0.09}, "top's_imaginary_wavenumber_with_the_rest_of_the_film_held_per_cm": 305, "bare_film": {"M's_neighbours_Å": "H 1.48, H 1.49, C 1.86, C 1.86", "X's_neighbours_Å": "Si 1.49", "distances_Å": {"M–X": 1.49}, "Bader_charges": {"M": 2.69, "X": -0.68}, "gap_at_Γ_eV": {"r²SCAN+rVV10": 2.92, "PBE0-D3(BJ)": 4.32}}, "before the top": {"distances_Å": {"M–X": 1.51, "M–Y": 3.9, "Y–H": 1.44, "X–H": 1.75}, "Bader_charges": {"M": 2.69, "X": -0.67, "Y": -0.17, "H": 0.16}, "Y's_neighbours_Å": "H 1.44", "gap_at_Γ_eV": {"r²SCAN+rVV10": 2.88, "PBE0-D3(BJ)": 4.28}}, "top": {"distances_Å": {"M–X": 2.09, "M–Y": 3.02, "Y–H": 2.28, "X–H": 0.79}, "Bader_charges": {"M": 2.61, "X": -0.1, "Y": -0.62, "H": 0.02}, "gap_at_Γ_eV": {"r²SCAN+rVV10": 2.27, "PBE0-D3(BJ)": 3.67}}, "products": {"distances_Å": {"M–Y": 2.24}, "Bader_charges": {"M": 2.69, "Y": -0.7}, "Y's_neighbours_Å": "Si 2.24", "gap_at_Γ_eV": {"r²SCAN+rVV10": 2.87, "PBE0-D3(BJ)": 4.26}}, "atoms_about_M_at_the_top_Å": "Si(M) 0.00 0.00 0.00; H -0.32 0.94 1.07; C -0.66 -1.68 0.03; C -0.04 0.90 -1.58; H(H) 1.98 -0.42 0.22; H(X) 1.94 -0.54 -0.55; Si -2.34 -1.26 -0.83; Si -0.15 2.80 -1.00; Br(Y) 1.72 -0.16 2.47; Si 0.63 -2.89 -0.90; Si 1.58 1.22 -2.45; H -0.10 1.97 2.54; H 2.71 1.81 1.37; H 3.45 0.92 -0.79; C 1.23 -2.40 -2.63; H 1.85 0.06 -3.32; Si 2.23 -3.01 0.91; H 2.22 -1.94 -2.52; C 3.18 1.62 -1.59; H 3.91 -1.08 1.23; H 0.91 1.88 3.94; C 3.87 -2.17 1.34; H 3.79 -0.52 4.46", "rates": {"25 °C": {"log10_prefactor_per_s": 13.0, "log10_rate_once_there_per_s": -6.1, "log10_rate_at_1_bar_per_s": -20.8, "its_range_over_the_methods": [-27.1, -18.1], "free_energy_of_reaction_eV": -0.02}, "400 °C": {"log10_prefactor_per_s": 12.9, "log10_rate_once_there_per_s": 4.5, "log10_rate_at_1_bar_per_s": -6.1, "its_range_over_the_methods": [-8.9, -4.9], "free_energy_of_reaction_eV": 0.09}, "900 °C": {"log10_prefactor_per_s": 13.0, "log10_rate_once_there_per_s": 8.1, "log10_rate_at_1_bar_per_s": -0.9, "its_range_over_the_methods": [-2.5, -0.2], "free_energy_of_reaction_eV": 0.2}}}}, {"cell": 3, "atoms_M_and_X": [23, 91], "chosen_for": "a low top", "outcome": "The path has one saddle.", "over_the_free_gas_and_the_bare_film_eV": {"before the top": {"r²SCAN+rVV10": -0.3, "r²SCAN": 0.04, "rev-vdW-DF2": -0.27, "PBE0-D3(BJ)": -0.36}, "top": {"r²SCAN+rVV10": 0.43, "r²SCAN": 0.78, "rev-vdW-DF2": 0.39, "PBE0-D3(BJ)": 0.4}, "products": {"r²SCAN+rVV10": -0.61, "r²SCAN": -0.38, "rev-vdW-DF2": -0.57, "PBE0-D3(BJ)": -0.71}}, "barrier_eV": {"r²SCAN+rVV10": 0.72, "r²SCAN": 0.74, "rev-vdW-DF2": 0.66, "PBE0-D3(BJ)": 0.76}, "r²SCAN+rVV10": {"zero-point_energies_to_add_eV": {"before the top": 0.04, "top": 0.01, "products": -0.1}, "top's_imaginary_wavenumber_with_the_rest_of_the_film_held_per_cm": 39, "bare_film": {"M's_neighbours_Å": "H 1.50, C 1.91, C 1.94, C 1.95", "X's_neighbours_Å": "Si 1.50", "distances_Å": {"M–X": 1.5}, "Bader_charges": {"M": 2.65, "X": -0.67}, "gap_at_Γ_eV": {"r²SCAN+rVV10": 2.92, "PBE0-D3(BJ)": 4.32}}, "before the top": {"distances_Å": {"M–X": 1.53, "M–Y": 3.82, "Y–H": 1.47, "X–H": 1.43}, "Bader_charges": {"M": 2.65, "X": -0.64, "Y": -0.25, "H": 0.19}, "Y's_neighbours_Å": "H 1.47", "gap_at_Γ_eV": {"r²SCAN+rVV10": 2.92, "PBE0-D3(BJ)": 4.32}}, "top": {"distances_Å": {"M–X": 3.0, "M–Y": 3.24, "Y–H": 2.51, "X–H": 0.75}, "Bader_charges": {"M": 2.56, "X": -0.06, "Y": -0.69, "H": 0.02}, "gap_at_Γ_eV": {"r²SCAN+rVV10": 2.16, "PBE0-D3(BJ)": 3.56}}, "products": {"distances_Å": {"M–Y": 2.29}, "Bader_charges": {"M": 2.62, "Y": -0.69}, "Y's_neighbours_Å": "Si 2.29", "gap_at_Γ_eV": {"r²SCAN+rVV10": 2.89, "PBE0-D3(BJ)": 4.29}}, "atoms_about_M_at_the_top_Å": "Si(M) 0.00 0.00 0.00; C -1.39 0.14 1.25; C -0.41 0.65 -1.71; C 1.71 -0.62 0.47; H 0.28 1.81 0.61; H 1.44 -1.02 1.46; H -1.13 -0.60 2.01; H 1.83 -1.54 -0.10; H 0.17 0.12 -2.47; H(H) -0.70 -2.34 -1.36; C 0.52 2.76 0.07; H 0.84 0.67 2.64; H 1.68 -1.54 -1.91; Si -2.96 -0.29 0.33; H(X) -0.87 -2.04 -2.03; H -2.64 -1.43 -0.54; Si -2.28 0.53 -2.16; Br(Y) -0.13 -3.09 0.96; H -2.68 -0.81 -2.66; H -2.47 -3.37 0.25; H 0.46 -3.16 -3.44; H -0.81 -4.27 -1.83; H -0.92 -2.26 -4.11; H -0.23 -3.12 3.61; H -2.76 -3.18 -2.89; C -0.07 -2.91 -4.35; C -1.24 -5.25 -1.62", "rates": {"25 °C": {"log10_prefactor_per_s": 12.9, "log10_rate_once_there_per_s": 0.7, "log10_rate_at_1_bar_per_s": -2.1, "its_range_over_the_methods": [-8.1, -1.4], "free_energy_of_reaction_eV": -0.56}, "400 °C": {"log10_prefactor_per_s": 13.1, "log10_rate_once_there_per_s": 7.7, "log10_rate_at_1_bar_per_s": 2.4, "its_range_over_the_methods": [-0.3, 2.7], "free_energy_of_reaction_eV": -0.47}, "900 °C": {"log10_prefactor_per_s": 13.3, "log10_rate_once_there_per_s": 10.2, "log10_rate_at_1_bar_per_s": 4.2, "its_range_over_the_methods": [2.7, 4.4], "free_energy_of_reaction_eV": -0.37}}}}, {"cell": 3, "atoms_M_and_X": [37, 87], "chosen_for": "a low top", "outcome": "The path has one saddle.", "over_the_free_gas_and_the_bare_film_eV": {"before the top": {"r²SCAN+rVV10": -0.01, "r²SCAN": 0.32, "rev-vdW-DF2": 0.04, "PBE0-D3(BJ)": -0.12}, "top": {"r²SCAN+rVV10": 0.61, "r²SCAN": 0.96, "rev-vdW-DF2": 0.57, "PBE0-D3(BJ)": 0.54}, "products": {"r²SCAN+rVV10": -0.72, "r²SCAN": -0.48, "rev-vdW-DF2": -0.72, "PBE0-D3(BJ)": -0.78}}, "barrier_eV": {"r²SCAN+rVV10": 0.62, "r²SCAN": 0.64, "rev-vdW-DF2": 0.54, "PBE0-D3(BJ)": 0.66}, "r²SCAN+rVV10": {"zero-point_energies_to_add_eV": {"before the top": 0.04, "top": 0.01, "products": -0.09}, "top's_imaginary_wavenumber_with_the_rest_of_the_film_held_per_cm": 252, "bare_film": {"M's_neighbours_Å": "H 1.49, C 1.86, C 1.90, C 1.92", "X's_neighbours_Å": "Si 1.49", "distances_Å": {"M–X": 1.49}, "Bader_charges": {"M": 2.72, "X": -0.67}, "gap_at_Γ_eV": {"r²SCAN+rVV10": 2.92, "PBE0-D3(BJ)": 4.32}}, "before the top": {"distances_Å": {"M–X": 1.52, "M–Y": 3.67, "Y–H": 1.47, "X–H": 1.5}, "Bader_charges": {"M": 2.72, "X": -0.65, "Y": -0.23, "H": 0.2}, "Y's_neighbours_Å": "H 1.47", "gap_at_Γ_eV": {"r²SCAN+rVV10": 2.94, "PBE0-D3(BJ)": 4.34}}, "top": {"distances_Å": {"M–X": 1.92, "M–Y": 2.99, "Y–H": 2.17, "X–H": 0.8}, "Bader_charges": {"M": 2.67, "X": -0.15, "Y": -0.66, "H": 0.08}, "gap_at_Γ_eV": {"r²SCAN+rVV10": 2.64, "PBE0-D3(BJ)": 4.03}}, "products": {"distances_Å": {"M–Y": 2.26}, "Bader_charges": {"M": 2.72, "Y": -0.71}, "Y's_neighbours_Å": "Si 2.26", "gap_at_Γ_eV": {"r²SCAN+rVV10": 2.91, "PBE0-D3(BJ)": 4.31}}, "atoms_about_M_at_the_top_Å": "Si(M) 0.00 0.00 0.00; C 0.22 -0.22 -1.82; C 1.52 -0.59 0.89; C -0.83 1.66 0.17; H(X) -1.01 -1.60 -0.31; H(H) -1.32 -1.39 0.40; H -1.83 1.35 0.52; H -0.73 -0.17 -2.36; H 0.73 -1.14 -2.11; Si 2.54 1.00 0.79; Si 1.20 1.35 -2.24; Br(Y) -1.87 -0.47 2.28; H 0.51 -3.50 -2.07; H -1.03 -3.87 -0.98; H -2.93 -2.91 0.76; H -0.17 -0.08 4.26; C -0.82 -4.43 -0.07; H -1.51 -2.31 4.50; H -3.69 -2.12 3.60", "rates": {"25 °C": {"log10_prefactor_per_s": 13.0, "log10_rate_once_there_per_s": 2.6, "log10_rate_at_1_bar_per_s": -5.1, "its_range_over_the_methods": [-11.1, -4.0], "free_energy_of_reaction_eV": -0.67}, "400 °C": {"log10_prefactor_per_s": 13.1, "log10_rate_once_there_per_s": 8.4, "log10_rate_at_1_bar_per_s": 0.9, "its_range_over_the_methods": [-1.7, 1.4], "free_energy_of_reaction_eV": -0.58}, "900 °C": {"log10_prefactor_per_s": 13.1, "log10_rate_once_there_per_s": 10.5, "log10_rate_at_1_bar_per_s": 3.2, "its_range_over_the_methods": [1.7, 3.5], "free_energy_of_reaction_eV": -0.49}}}}], "run_times": ["r²SCAN+rVV10 relaxation of the film alone, in VASP, 3 runs (144 atoms): 176 to 213 s each on 16 vCPUs (AMD EPYC, Intel Xeon).", "a search for the reaction's paths with the learned potential PET-MAD and D3(BJ), 3 runs (146 atoms): 6,753 to 7,427 s each on 8 vCPUs (AMD EPYC).", "r²SCAN+rVV10 search for the saddle and its two sides, in VASP, with the learned potential PET-MAD choosing the steps, 6 runs (146 atoms): 1,176 to 8,081 s each on 16 vCPUs (AMD EPYC, Intel Xeon).", "r²SCAN+rVV10 relaxation of the products, in VASP, with the learned potential PET-MAD choosing the steps, 11 runs (144 atoms): 151 to 497 s each on 16 vCPUs (AMD EPYC, Intel Xeon).", "r²SCAN+rVV10 relaxation of the film once the gas is taken out, in VASP, with the learned potential PET-MAD choosing the steps, 6 runs (144 atoms): 219 to 293 s each on 16 vCPUs (AMD EPYC, Intel Xeon).", "a search for the molecule's other poses with the learned potential PET-MAD and D3(BJ), 5 runs (146 atoms): 87 to 176 s each on 4 vCPUs (AMD EPYC, Intel Xeon).", "single points in r²SCAN+rVV10, then rev-vdW-DF2, then r²SCAN, then PBE0-D3(BJ), in VASP, 20 runs (2 to 146 atoms): 162 to 1,202 s each on 16 vCPUs (AMD EPYC, Intel Xeon).", "r²SCAN+rVV10 vibrations of the reacting atoms, by finite differences, in VASP, 22 runs (144 to 146 atoms): 463 to 1,613 s each on 16 vCPUs (AMD EPYC, Intel Xeon).", "r²SCAN+rVV10 single points with no spin, opposed spins and as a triplet, in VASP, 11 runs (144 to 146 atoms): 348 to 1,031 s each on 16 vCPUs (AMD EPYC, Intel Xeon).", "r²SCAN+rVV10 relaxation of the intact molecule, in VASP, with the learned potential PET-MAD choosing the steps (146 atoms): 200 s on 16 vCPUs (Intel Xeon).", "r²SCAN+rVV10 relaxation and vibrations of the free gas, in VASP, 2 runs (2 atoms): 198 to 370 s each on 16 vCPUs (AMD EPYC)."]}